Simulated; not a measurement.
{"formula": "InGaP2", "space_group": "I-42d", "property": "point defect", "of": {"defect": "C on P's site"}, "method": {"name": "r²SCAN supercell at one k-point, searched from several starting structures in PBEsol, corrected for its size, and set against HSE06's band edges", "program": "VASP 6.6.1, with our DFT code for the band edges and the permittivity, and pydefect 0.10.1 for the correction", "known_error": "Twenty-four acceptors' levels were 0.26 eV from measured ones on average, and mostly too deep; formation energies were 0.5 eV off for Schottky and Frenkel pairs, nearly all in halides, and a like calculation of neutral oxygen vacancies was 0.8 eV off."}, "notes": ["Charges from +1 to −1 were calculated, in a supercell of 48 atoms whose images lie 10.6 Å apart. There, at one mean-value k-point, away from Γ, VASP relaxed eight defect structures with PBEsol, and then, with r²SCAN, the best at each charge that the defect held. A relaxation stops, often at its first step in the second functional, once it is predicted to gain under 4 meV more in the first or 8 meV in the second, and that gain is counted. One that runs out of steps may have up to 50 meV left. The size correction (after Kumagai and Oba) uses a static permittivity of 12.1 to 12.2 by axis.", "Only the nearest neighbours are listed, so longer bonds may be left out.", "The remaining notes are on the crystal's structure and ground state.", "The gap in r²SCAN is typically 20 to 30% too narrow, by our tests."], "caution": "Some of these results are doubtful; see the notes after them.", "values": {"host_band_gap_eV": 1.97, "stable_charges": [0, -1], "transition_levels": [{"charges": "0/-1", "above_valence_band_eV": 0.04, "below_conduction_band_eV": 1.93, "kind": "shallow acceptor"}], "formation_energy_with_fermi_level_at_valence_band_top_eV": {"0": 2.88, "-1": 2.92}, "formation_energy_with_fermi_level_in_mid_gap_eV": 1.93, "growth_for_these_energies": {"favours_the_defect": "most", "chemical_potentials_from_elements_at_0_K_eV": {"C": 0.0, "P": -0.76}, "in_equilibrium_with": ["the phases into which the crystal would decompose, in its place", "elemental C", "elemental In", "solid GaP from the Materials Project"]}}, "structure": {"cell": {"a": 5.69, "c": 11.279}, "sites": [["In", "4a", 0, 0, 0], ["Ga", "4b", 0, 0, 0.5], ["P", "8d", 0.2771, 0.25, 0.125]], "relaxed_in": "r²SCAN", "starting_structure": "a calculated one from the Alexandria database"}, "ground_state": {"method": "r²SCAN", "program": "our DFT code", "energy_above_hull_meV_per_atom": 12, "magnetic_order": "none"}, "notes_on_the_results": {"notes": ["Aligned by the mean electrostatic potential, HSE06's valence-band top lies 0.25 eV below r²SCAN's, and its conduction-band bottom 0.13 eV above r²SCAN's, whose gap is 1.59 eV with the supercell's settings. Unless it is said below, a deep level stays put while those edges move, so its depth changes by that edge's shift.", "The level (0/−1) is shallow: no deeper state of its hole was found by a search that began in PBEsol, and a hydrogen-like model with a calculated band mass of 0.44 free-electron masses binds it by roughly 0.04 eV.", "At a charge of −1, it has 2 Ga at 2.02 Å and 2 In at 2.24 Å, where P had 2 Ga at 2.37 Å and 2 In at 2.55 Å.", "These energies put the crystal 12 meV per atom above its competing phases of other formulas, which is within the functional's error, so it is taken as level with them, which narrows the chemical potentials' range or fixes them.", "With the Fermi level at the valence-band top, the formation energy is 3.69 eV at a charge of +1. By these runs that charge is never stable, and in a larger cell the defect may not keep it.", "The remaining notes are on the crystal's structure and ground state.", "Learned potentials relaxed some other structures of this formula and put them higher, and DFT didn't calculate them, so one may still be lower."]}, "run_times": {"this_property": ["Our DFT code, r²SCAN single point (8 atoms, 75 k-points): 7 s on 4 vCPUs (AMD EPYC).", "Our DFT code, HSE06 single point with band energies (8 atoms, 75 k-points, bands at 3 k-points): 41 s on 16 vCPUs (Intel Xeon).", "Our DFT code, r²SCAN single point with band energies (8 atoms, 5×5×5 k-mesh, bands at 4 k-points): 5 s on 4 vCPUs (AMD EPYC).", "Our DFT code, r²SCAN DFPT Γ-point phonons, permittivity and Born charges with their ground state (8 atoms, 75 k-points, 8×8×8 k-mesh for the density and further k-points of its own for the field's response): 34 s on 16 vCPUs (AMD EPYC).", "pydefect, finite-size charge corrections, 7 runs: 2 s each on 4 vCPUs (Intel Xeon), summing to 14 s.", "Its runs, timed or not, include those on the perfect crystal, and any on an element, but not those behind its hull of competing phases."]}}